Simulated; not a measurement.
{"material": "amorphous SiO₂/largely crystalline HfO₂ with an oxide layer of 75% Na and 25% Sn", "family": "dipole layers between amorphous silica and largely crystalline hafnia", "design": {"dopant": "Sn", "codopant": "Na", "share": 75}, "added_cations_1e14_per_cm2": {"Na": 5.44, "Sn": 1.81}, "method": "Learned potentials made this structure. NEP89 quenched the two films, and PET-MAD relaxed them, and then, with every mass set to 25 u, melted the middle of the stack at 5000 K, held it at 3200 K for 4.5 ps, cooled it to 1400 K in 9 ps and then to 100 K, and relaxed it. r²SCAN at 500 eV (PAW, Γ point, dipole correction) then relaxed it for up to 12 steps, towards 0.12 eV/Å. Atoms tagged 0 stayed where the potentials put them, and those tagged 2 moved as one body. The undoped stacks' and crystalline oxides' values were calculated beforehand in the DFT code, with the same PAW files. A threshold shift is the vacuum step of a blank, which is the same stack with a layer of HfO₂, less this stack's.", "check_against_measurements": "This method missed its check: for six elements, differences between mean shifts were 0.32 V off, where 0.25 was allowed and predicting no change gives 0.44. That supports a large change's direction, and not its size. The other quantities are unchecked. No measured shift was compared for Na. No measured shift was compared for Sn.", "limits": "There is no silicon channel, gate metal or fixed charge, and the layer was put at the interface by hand. The potentials have no explicit long-range electrostatics. PET-MAD's energies favour large dipoles more than r²SCAN's do, so it probably exaggerates differences between layers. The slab's free faces can set its gap. The melt's height is fixed by an assumed volume for each oxide, which the added thickness mostly repeats.", "note": "This is one small glass. Its step scatters from glass to glass by 0.6 to 1.2 V, depending on the layer, so only the mean of many is a prediction. A state's shares are as the DFT code divides it among the atoms, and another division would give other shares.", "zero_of_the_shifts": "The blank only adds HfO₂ to HfO₂, which should shift nothing, yet its vacuum step lies 0.26 ± 0.05 V from that of the stack with no layer, for an unknown cause. So the zero of these shifts is unsure by about that much, and those from the blank were mostly more negative than the measured ones.", "threshold_shift_of_all_cells_V": {"mean": -1.238, "standard_error": 0.077, "cells": 121, "mean_from_the_stack_with_no_layer": -0.966}, "r2SCAN": {"vacuum_step_hafnia_less_silica_eV": 0.449, "slab_gap_eV": 3.515, "highest_filled_state_shares": {"Si": 0.0, "O": 0.96, "Hf": 0.04, "Na": 0.0, "Sn": 0.01}, "lowest_empty_state_shares": {"Si": 0.11, "O": 0.63, "Hf": 0.05, "Na": 0.05, "Sn": 0.15}, "threshold_shift_V": -1.41, "largest_force_left_eV_per_angstrom": 0.413, "dopants": {"Na": {"effective_coordination_number": 4.59, "oxygen_bond_angstrom": 2.417, "share_of_its_oxygens_on_Si": 0.56, "share_of_its_oxygens_on_Hf": 0.6}, "Sn": {"effective_coordination_number": 4.82, "oxygen_bond_angstrom": 2.03, "share_of_its_oxygens_on_Si": 0.12, "share_of_its_oxygens_on_Hf": 0.75}}, "Si_O_Si_bridges": 42, "oxygens_on_one_Si": 12, "O_O_bonds": 0}, "structure_from_the_learned_potentials": {"cell_angstrom": [10.5, 10.5, 28.0], "elements": "Si O Si O O Si Si O Si O O O O Si O Si O O O O Si O Si O O Si Si Si O O O O Si O O Si O O O Si O O O Si O Si O O O O O O O Si Si O O O O O O O Si Si Si O Si O O Si O O Hf Hf Hf Hf Hf O O O Hf Hf O Hf Hf O O O O O O Hf O O O O O O Hf Hf O Hf O O O O O O Hf O O O Hf O Hf O Hf Hf O O O O O Hf O Hf O O O O O Hf Hf O Hf Hf O O O O O O O O Na O Sn O Na O O O Na O Na Sn Na Na O", "tags": "111100101001000000000101111000010101001010100010101100110001111111110011222122222111221121121212111112121112121222121121221212121221122121112122111111111111111", "positions_angstrom": [[7.308, 4.818, 9.029], [4.624, 5.943, 11.256], [0.725, 1.899, 11.068], [8.784, 0.708, 15.394], [0.617, 8.298, 5.683], [5.634, 7.336, 8.364], [5.338, 4.576, 11.437], [6.863, 6.361, 8.813], [8.415, 9.874, 14.515], [8.092, 10.269, 7.76], [0.619, 5.64, 5.819], [4.931, 8.117, 9.619], [3.835, 1.949, 5.193], [0.667, 4.243, 6.649], [4.625, 6.351, 7.538], [8.202, 0.136, 6.165], [4.425, 3.103, 7.434], [7.179, 9.641, 5.353], [0.771, 4.534, 8.247], [8.822, 2.155, 8.394], [4.677, 1.736, 8.273], [6.309, 4.154, 10.123], [8.435, 2.931, 7.027], [2.756, 9.645, 9.644], [4.134, 3.456, 11.496], [2.954, 9.19, 13.522], [3.726, 1.928, 11.184], [1.352, 7.004, 6.279], [7.817, 1.752, 6.042], [5.42, 7.312, 5.192], [9.778, 3.491, 6.327], [0.406, 8.615, 9.946], [3.579, 0.453, 5.836], [4.723, 0.845, 11.758], [2.006, 3.444, 6.216], [3.54, 8.403, 10.418], [9.753, 10.49, 5.685], [1.272, 7.04, 7.913], [3.458, 8.712, 12.003], [5.799, 8.831, 5.758], [2.186, 1.758, 11.732], [2.869, 7.014, 5.73], [8.931, 3.971, 15.12], [7.788, 0.97, 8.808], [6.238, 1.427, 8.597], [0.658, 9.84, 6.181], [8.815, 4.657, 9.604], [2.009, 0.063, 5.626], [0.312, 6.023, 10.26], [0.725, 9.852, 7.79], [8.207, 0.46, 10.311], [8.973, 9.936, 12.934], [3.978, 0.544, 7.414], [3.627, 3.347, 6.039], [10.416, 4.595, 9.644], [0.656, 0.826, 9.868], [5.976, 8.555, 7.351], [4.214, 4.76, 5.44], [7.401, 4.099, 7.55], [1.428, 9.712, 13.744], [3.918, 4.412, 14.424], [3.735, 1.904, 9.558], [5.466, 3.94, 14.288], [1.084, 7.215, 9.521], [8.594, 0.664, 11.908], [2.884, 7.85, 14.475], [1.18, 9.916, 9.326], [9.184, 8.634, 15.344], [4.566, 9.791, 5.275], [4.319, 6.324, 5.935], [0.516, 3.42, 10.548], [2.586, 7.103, 10.107], [7.033, 4.401, 21.277], [9.62, 2.648, 22.375], [4.37, 9.65, 22.368], [8.238, 7.838, 17.099], [9.623, 9.647, 22.373], [8.474, 0.901, 22.801], [5.624, 6.149, 20.792], [2.902, 6.15, 20.988], [1.786, 4.401, 21.279], [5.568, 6.065, 18.685], [6.899, 4.435, 19.026], [5.673, 0.644, 13.515], [9.62, 6.146, 22.375], [5.664, 4.404, 22.752], [6.834, 6.383, 17.118], [9.252, 3.098, 17.758], [0.414, 7.903, 22.741], [3.99, 6.881, 17.798], [9.286, 5.912, 16.823], [1.787, 7.901, 21.271], [1.786, 7.942, 19.253], [8.472, 4.401, 22.803], [6.82, 9.679, 14.366], [0.413, 4.396, 22.749], [1.054, 7.361, 16.99], [9.82, 0.647, 18.404], [2.204, 6.2, 18.189], [8.206, 1.147, 17.355], [4.297, 4.434, 18.628], [7.036, 7.896, 21.273], [6.166, 4.343, 12.828], [2.9, 2.653, 20.991], [6.96, 0.964, 19.105], [4.027, 10.196, 14.156], [4.368, 9.677, 17.258], [0.375, 2.643, 20.793], [0.466, 2.524, 18.589], [8.154, 6.147, 20.981], [0.432, 6.577, 14.268], [5.621, 2.659, 20.792], [7.037, 0.901, 21.273], [2.899, 9.651, 20.98], [5.76, 9.823, 18.648], [5.663, 0.902, 22.74], [3.014, 0.65, 17.504], [0.517, 9.386, 18.552], [8.474, 7.894, 22.801], [4.408, 1.005, 18.976], [8.149, 2.652, 20.987], [3.223, 7.904, 22.798], [1.511, 2.176, 16.909], [4.37, 2.652, 22.378], [6.54, 7.939, 19.138], [1.784, 0.9, 21.274], [4.035, 2.327, 16.797], [3.223, 0.899, 22.799], [5.482, 2.331, 14.402], [0.372, 9.652, 20.788], [5.664, 7.901, 22.744], [0.963, 8.241, 15.224], [5.375, 2.762, 18.584], [3.223, 4.404, 22.808], [4.372, 6.151, 22.377], [7.771, 4.421, 16.726], [5.622, 9.646, 20.785], [1.19, 3.503, 14.475], [6.328, 4.658, 15.393], [6.776, 2.587, 17.083], [0.379, 6.146, 20.794], [1.718, 0.783, 19.131], [0.414, 0.896, 22.747], [8.146, 9.648, 20.991], [0.445, 1.307, 14.613], [1.451, 9.883, 16.795], [0.092, 5.009, 15.381], [9.95, 1.627, 12.034], [8.289, 3.429, 13.112], [7.369, 1.428, 12.575], [1.362, 4.392, 19.097], [7.31, 9.703, 17.231], [2.897, 5.988, 13.042], [9.413, 8.197, 18.565], [3.448, 5.022, 9.397], [2.736, 3.44, 15.752], [9.558, 5.731, 19.105], [4.669, 7.985, 15.843], [1.846, 5.044, 16.52]]}, "structure_after_r2SCAN": {"cell_angstrom": [10.5, 10.5, 28.0], "elements": "Si O Si O O Si Si O Si O O O O Si O Si O O O O Si O Si O O Si Si Si O O O O Si O O Si O O O Si O O O Si O Si O O O O O O O Si Si O O O O O O O Si Si Si O Si O O Si O O Hf Hf Hf Hf Hf O O O Hf Hf O Hf Hf O O O O O O Hf O O O O O O Hf Hf O Hf O O O O O O Hf O O O Hf O Hf O Hf Hf O O O O O Hf O Hf O O O O O Hf Hf O Hf Hf O O O O O O O O Na O Sn O Na O O O Na O Na Sn Na Na O", "tags": "111100101001000000000101111000010101001010100010101100110001111111110011222122222111221121121212111112121112121222121121221212121221122121112122111111111111111", "positions_angstrom": [[7.318, 4.818, 9.009], [4.635, 5.918, 11.098], [0.807, 1.922, 11.04], [9.198, 0.476, 15.19], [0.617, 8.298, 5.683], [5.634, 7.336, 8.364], [5.372, 4.566, 11.303], [6.863, 6.361, 8.813], [8.64, 9.701, 14.342], [8.092, 10.269, 7.76], [0.619, 5.64, 5.819], [4.95, 8.144, 9.585], [3.835, 1.949, 5.193], [0.667, 4.243, 6.649], [4.625, 6.351, 7.538], [8.202, 0.136, 6.165], [4.425, 3.103, 7.434], [7.179, 9.641, 5.353], [0.771, 4.534, 8.247], [8.822, 2.155, 8.394], [4.677, 1.736, 8.273], [6.27, 4.087, 9.981], [8.435, 2.931, 7.027], [2.771, 9.672, 9.608], [4.186, 3.452, 11.524], [3.13, 9.214, 13.447], [3.807, 1.921, 11.192], [1.352, 7.004, 6.279], [7.817, 1.752, 6.042], [5.42, 7.312, 5.192], [9.778, 3.491, 6.327], [0.414, 8.664, 9.946], [3.579, 0.453, 5.836], [4.854, 0.85, 11.708], [2.006, 3.444, 6.216], [3.575, 8.445, 10.384], [9.753, 10.49, 5.685], [1.272, 7.04, 7.913], [3.688, 8.82, 11.932], [5.799, 8.831, 5.758], [2.26, 1.719, 11.7], [2.869, 7.014, 5.73], [9.716, 3.529, 14.987], [7.788, 0.97, 8.808], [6.238, 1.427, 8.597], [0.658, 9.84, 6.181], [8.824, 4.649, 9.603], [2.009, 0.063, 5.626], [0.303, 6.06, 10.234], [0.725, 9.852, 7.79], [8.224, 0.472, 10.293], [9.078, 9.832, 12.726], [3.978, 0.544, 7.414], [3.627, 3.347, 6.039], [10.43, 4.612, 9.655], [0.718, 0.901, 9.792], [5.976, 8.555, 7.351], [4.214, 4.76, 5.44], [7.401, 4.099, 7.55], [1.568, 9.614, 13.59], [4.554, 4.738, 14.644], [3.76, 1.92, 9.564], [5.865, 3.989, 14.091], [1.087, 7.26, 9.526], [8.682, 0.657, 11.872], [3.15, 7.825, 14.303], [1.198, 9.953, 9.315], [9.396, 8.384, 15.063], [4.566, 9.791, 5.275], [4.319, 6.324, 5.935], [0.581, 3.464, 10.566], [2.583, 7.165, 10.124], [7.606, 4.12, 20.959], [10.194, 2.366, 22.058], [4.944, 9.369, 22.05], [8.562, 7.544, 16.907], [10.196, 9.366, 22.055], [9.047, 0.62, 22.483], [6.197, 5.867, 20.475], [3.476, 5.869, 20.67], [2.36, 4.12, 20.962], [6.063, 5.729, 18.388], [7.486, 4.165, 18.698], [5.806, 0.636, 13.472], [10.193, 5.865, 22.057], [6.238, 4.122, 22.434], [7.207, 5.999, 16.732], [9.758, 2.821, 17.568], [0.987, 7.622, 22.424], [4.453, 6.578, 17.612], [9.718, 5.69, 16.528], [2.36, 7.62, 20.954], [2.312, 7.724, 18.942], [9.046, 4.12, 22.486], [7.018, 9.675, 14.239], [0.987, 4.115, 22.432], [1.482, 7.086, 16.711], [10.337, 0.392, 18.168], [2.652, 5.96, 17.962], [8.712, 0.882, 17.147], [4.865, 4.096, 18.356], [7.609, 7.614, 20.956], [6.356, 4.425, 12.577], [3.473, 2.372, 20.674], [7.448, 0.687, 18.817], [4.094, 10.311, 14.151], [4.829, 9.332, 16.942], [0.949, 2.362, 20.476], [1.024, 2.247, 18.285], [8.728, 5.865, 20.664], [0.835, 6.379, 13.996], [6.194, 2.378, 20.474], [7.61, 0.619, 20.956], [3.473, 9.37, 20.662], [6.222, 9.526, 18.326], [6.236, 0.621, 22.423], [3.511, 0.34, 17.127], [0.978, 9.122, 18.283], [9.047, 7.612, 22.483], [4.914, 0.671, 18.634], [8.722, 2.371, 20.669], [3.797, 7.623, 22.481], [2.021, 1.952, 16.542], [4.944, 2.371, 22.06], [7.133, 7.624, 18.735], [2.358, 0.619, 20.956], [4.547, 2.06, 16.565], [3.796, 0.618, 22.482], [5.362, 2.436, 14.09], [0.946, 9.37, 20.47], [6.237, 7.62, 22.427], [1.197, 8.076, 15.025], [5.902, 2.42, 18.296], [3.796, 4.123, 22.491], [4.945, 5.87, 22.06], [8.352, 4.108, 16.494], [6.196, 9.365, 20.467], [1.954, 3.493, 14.098], [7.212, 4.211, 14.88], [7.279, 2.296, 16.772], [0.952, 5.865, 20.477], [2.272, 0.53, 18.79], [0.987, 0.614, 22.43], [8.72, 9.367, 20.674], [0.735, 1.4, 14.475], [1.86, 9.623, 16.51], [0.674, 4.813, 15.146], [10.036, 1.62, 11.986], [8.56, 3.487, 13.092], [7.51, 1.456, 12.598], [1.909, 4.105, 18.812], [7.759, 9.466, 16.955], [3.066, 5.809, 13.05], [9.883, 7.94, 18.247], [3.355, 5.035, 9.394], [3.348, 3.265, 15.502], [10.099, 5.461, 18.798], [4.933, 7.475, 15.599], [2.326, 4.781, 16.329]]}, "run_times": ["melt and quench of 2 cells with the learned potential PET-MAD, 64 runs (159 atoms): 3,221 to 5,228 s each on 4 vCPUs (AMD EPYC, Intel Xeon).", "r²SCAN relaxation, 124 runs (159 atoms): 97 to 925 s each on 16 vCPUs (AMD EPYC, Intel Xeon).", "HSE06 single point, 4 runs (159 atoms): 355 to 766 s each on 16 vCPUs (AMD EPYC, Intel Xeon)."]}